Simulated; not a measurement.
{"formula": "Mg2Ga", "space_group": "P-62c", "property": "relaxed structure and formation energy", "method": {"name": "r²SCAN", "program": "dft", "known_error": "On alloys and other crystals with few anions or none in our tests, it missed measured formation enthalpies by 0.05 eV per atom and volumes by 1.5% on average. Its competing phases and elements may have used one too. Put on one zero, their energies agreed within 0.13 meV per atom in nine of ten, but about one magnetic run in fifty ended in another state."}, "notes": ["A learned potential took the relaxation's first steps, and DFT finished it. No distortion of lower symmetry was looked for, except any that an order of spins or orbitals brings, so the crystal may be unstable against one.", "The hull is built from a list of measured and predicted phases of these elements, in the same method. Most of those were relaxed by a learned potential and then loosely by DFT, which in a few left the potential's cell as it was.", "The states at the Fermi level are averaged over about 0.1 eV.", "A label such as Mg1 counts that element's sites, in the structure's order.", "The formation energy is relative to hcp Mg and α-Ga."], "values": {"formation_energy_eV_per_atom": -0.152, "energy_above_hull_meV_per_atom": 0, "cohesive_energy_eV_per_atom": 2.24, "band_gap_eV": 0.0, "states_at_fermi_level_per_eV_per_atom": 0.29, "unenhanced_sommerfeld_coefficient_mJ_per_K2_per_mol_of_atoms": 0.69, "density_g_per_cm3": 3.33, "volume_Å3_per_atom": 19.69, "magnetic_order": "none", "dimensions_of_bonding": 3, "is_polar": false, "nearest_neighbours_Å": {"Mg–Ga": 2.75}, "neighbours": {"Mg1": "4 Ga (2 at 2.75 and 2 at 2.82 Å) and 8 Mg at 3.07 to 3.43 Å", "Mg2": "5 Ga (2 at 2.94, 1 at 2.97 and 2 at 2.99 Å) and 8 Mg at 3.07 to 3.45 Å", "Ga1": "9 Mg (6 at 2.75 and 3 at 2.97 Å)", "Ga2": "9 Mg (3 at 2.82, 3 at 2.94 and 3 at 2.99 Å) and 1 Ga at 2.96 Å"}, "lowest_mixture_of_other_formulas": [{"formula": "Mg5Ga2", "space_group": "Ibam", "share_of_atoms": 0.778, "formation_energy_eV_per_atom": -0.142, "structure_is_from": "the Materials Project"}, {"formula": "MgGa", "space_group": "Cmcm", "share_of_atoms": 0.222, "formation_energy_eV_per_atom": -0.173, "structure_is_by_analogy": true}], "energy_above_that_mixture_meV_per_atom": -3}, "measured": ["Measured at an unlisted temperature: a = 7.794 Å and c = 6.893 Å (Frank and Schubert, Journal of the Less-Common Metals 20, 215, 1970; COD 1523635). The relaxed volume is 2.3% smaller. In the measured cell, the relaxed fractional coordinates put every atom within 0.09 Å of its measured place.", "Measured: density 3.25 g/cm³ (single crystal, X-ray density).", "Measured: formation enthalpy -27.2 kJ/mol (derived from measured fusion and liquid mixing enthalpies, fusion and mixing calorimetry).", "Measured: formation enthalpy -35.1 kJ/mol (referred to solid Mg and solid Ga).", "Measured: volume 20.15 Å³/atom (diffraction)."], "structure": {"cell": {"a": 7.718, "c": 6.869}, "sites": [["Mg", "6g", 0.2777, 0, 0], ["Mg", "6h", 0.0219, 0.6269, 0.25], ["Ga", "2b", 0, 0, 0.25], ["Ga", "4f", "1/3", "2/3", 0.5347]], "relaxed_in": "r²SCAN", "before_relaxation": {"source": "a measured one from the Crystallography Open Database", "space_group": "P-62c", "cell": {"a": 7.794, "c": 6.893}, "sites": [["Mg", "6g", 0.289, 0, 0], ["Mg", "6h", 0.019, 0.62, 0.25], ["Ga", "2b", 0, 0, 0.25], ["Ga", "4f", "1/3", "2/3", 0.538]]}}, "notes_on_the_results": {"notes": ["Another structure of this formula, one built by analogy with a form of Mg₂In, in space group P-62m, lies 1 meV per atom below the crystal, which counts as a tie, and has nearly the same volume.", "The relaxed crystal is itself among the listed phases, one from the Materials Project, and the Materials Project or the COD lists a sample in its space group.", "No moments survive from a start with parallel spins.", "Its electrons could fill whole bands, but these overlap the next by at least 0.94 eV."]}, "run_times": {"relaxation_and_ground_state": ["r²SCAN single point, 2 runs (18 atoms): 31 s (150 k-points, light settings) and 48 s (36 k-points, spin-polarised) on 4 vCPUs (Intel Xeon).", "r²SCAN single point, 2 runs (18 atoms): 10 s (392 k-points) and 13 s (150 k-points, spin-polarised, light settings) on 16 vCPUs (AMD EPYC).", "r²SCAN relaxation, 2 runs (18 atoms): 16 s (150 k-points, 4 steps) and 25 s (392 k-points, 5 steps) on 16 vCPUs (AMD EPYC).", "r²SCAN single point with band energies (18 atoms, 150 k-points, bands at 84 k-points): 22 s on 16 vCPUs (AMD EPYC).", "Together these used 28 vCPU-minutes."]}}